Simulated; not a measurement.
{"formula": "Rb3NaBe2F8", "space_group": "P-3m1", "property": "elastic stiffness", "method": {"name": "r²SCAN, from the stresses under strains of about 1% with the atoms relaxed, at 0 K", "program": "dft", "known_error": "In our tests of r²SCAN on semiconductors and insulators without moments, the bulk modulus was typically 6% from the measured one (167 crystals), and the shear modulus 4%, mostly too high (57)."}, "notes": ["The constants are the independent ones, in Voigt's notation, with x along a and y in the plane of a and b.", "The first three moduli are a polycrystal's, as Hill's means of Reuss's and Voigt's bounds, and they give the sound speeds and the Debye temperature. The hydrostatic bulk modulus is a single crystal's, in the limit of zero pressure. The minimum conductivity is Cahill's estimate of what vibrations alone would carry in the same solid fully disordered, at high temperature, and isn't the crystal's.", "An elastically stable crystal can still have unstable vibrations.", "The remaining notes are on the crystal's structure and ground state.", "The gap of a halide in r²SCAN is typically 25 to 35% too narrow, by our tests."], "values": {"bulk_modulus_GPa": 37.2, "shear_modulus_GPa": 20.3, "young_modulus_GPa": 51.4, "poisson_ratio": 0.27, "elastically_stable": true, "elastic_constants_GPa": {"C11": 70.5, "C12": 24.5, "C13": 16.7, "C33": 78.2, "C44": 15.3, "C14": -4.4}, "density_g_per_cm3": 3.53, "hydrostatic_bulk_modulus_GPa": 37.2, "bulk_modulus_bounds_GPa": [37.2, 37.2], "shear_modulus_bounds_GPa": [19.0, 21.5], "universal_anisotropy_index": 0.64, "bulk_over_shear_modulus": 1.84, "young_moduli_along_x_y_z_GPa": [58.2, 58.2, 72.3], "linear_compressibilities_along_x_y_z_per_TPa": [8.95, 8.95, 8.96], "longitudinal_sound_speed_km_per_s": 4.26, "transverse_sound_speed_km_per_s": 2.4, "mean_sound_speed_km_per_s": 2.67, "debye_temperature_K": 321, "minimum_lattice_thermal_conductivity_W_per_m_K": 0.82}, "structure": {"cell": {"a": 5.722, "c": 7.452}, "sites": [["Rb", "1a", 0, 0, 0], ["Rb", "2d", "1/3", "2/3", 0.3232], ["Na", "1b", 0, 0, 0.5], ["Be", "2d", "1/3", "2/3", 0.7585], ["F", "2d", "1/3", "2/3", 0.9617], ["F", "6i", 0.1857, 0.8143, 0.6816]], "relaxed_in": "r²SCAN", "starting_structure": "a measured one from the Crystallography Open Database"}, "ground_state": {"method": "r²SCAN", "program": "dft", "energy_above_hull_meV_per_atom": 0, "magnetic_order": "none"}, "run_times": {"this_property": ["r²SCAN relaxation in a fixed cell for the elastic constants, 4 runs (14 atoms, 100 k-points, 4 steps): 9 to 14 s each on 16 vCPUs (AMD EPYC), summing to 48 s.", "r²SCAN relaxation in a fixed cell for the elastic constants (14 atoms, 100 k-points, 2 steps): 11 s on 4 vCPUs (AMD EPYC).", "Together these used 14 vCPU-minutes."]}}